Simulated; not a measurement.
{"formula": "C18H14N2O3", "space_group": "P-1", "property": "refractive index and optical absorption", "method": {"name": "r²SCAN+rVV10 by independent particles, moved to HSE06's gap, without excitons, local fields, phonons or spin–orbit coupling", "program": "dft", "known_error": "In our tests on three crystals of molecules or rare-gas atoms the refractive index was 6 to 9% too high, partly because their relaxed cells are denser than the measured ones."}, "notes": ["Local fields, which are strong in a molecule or a molecular ion, would lower the index most along its bonds, and can halve the birefringence, though they hardly changed a carbonate's.", "The onsets rest on HSE06's gap, which is too narrow in such crystals, and leave out excitons, which lower a real edge and so take back much of that error, or reverse it. In our two tests, that gap lay 0.3 and 0.4 eV above the measured edge of absorption.", "Coordinates of k are in the reciprocal axes of the conventional cell.", "The remaining notes are on the crystal's structure and ground state.", "In a crystal of molecules, the gap in r²SCAN+rVV10 was typically 35 to 45% narrower than by G₀W₀ in our tests."], "structure": {"cell": {"a": 7.612, "b": 8.491, "c": 10.831, "alpha": 103.88, "beta": 94.31, "gamma": 94.51}, "sites": [["C", "2i", -0.0011, 0.4708, 0.2643], ["C", "2i", 0.0393, 0.6349, 0.3242], ["C", "2i", 0.0598, 0.1763, 0.2444], ["C", "2i", 0.0883, 0.3533, 0.3066], ["C", "2i", 0.1684, 0.686, 0.4278], ["C", "2i", 0.1872, 0.3666, 0.9857], ["C", "2i", 0.2094, 0.8631, 0.4923], ["C", "2i", 0.2187, 0.404, 0.4097], ["C", "2i", 0.2576, 0.5678, 0.4694], ["C", "2i", 0.2644, 0.091, 0.9672], ["C", "2i", 0.2972, 0.2657, 0.0247], ["C", "2i", 0.3365, 0.603, 0.1182], ["C", "2i", 0.3434, 0.7717, 0.1586], ["C", "2i", 0.4011, 0.2335, 0.6972], ["C", "2i", 0.4109, 0.4011, 0.7382], ["C", "2i", 0.4475, 0.3349, 0.1183], ["C", "2i", 0.4578, 0.5124, 0.1668], ["C", "2i", 0.4765, 0.8534, 0.2506], ["H", "2i", 0.0278, 0.2733, 0.7101], ["H", "2i", 0.0996, 0.5651, 0.8175], ["H", "2i", 0.075, 0.3218, 0.9153], ["H", "2i", 0.1215, 0.9001, 0.5675], ["H", "2i", 0.1957, 0.8059, 0.8375], ["H", "2i", 0.1917, 0.9388, 0.4246], ["H", "2i", 0.243, 0.8366, 0.1215], ["H", "2i", 0.2895, 0.3121, 0.4407], ["H", "2i", 0.2982, 0.169, 0.6239], ["H", "2i", 0.318, 0.4696, 0.6979], ["H", "2i", 0.3452, 0.8879, 0.5372], ["H", "2i", 0.3635, 0.0124, 0.9876], ["H", "2i", 0.3597, 0.6062, 0.5491], ["H", "2i", 0.4819, 0.985, 0.2818], ["O", "2i", 0.1687, 0.0832, 0.2624], ["O", "2i", 0.2021, 0.5283, 0.0273], ["O", "2i", 0.4407, 0.7483, 0.8468], ["N", "2i", 0.0941, 0.8775, 0.8349], ["N", "2i", 0.1214, 0.0382, 0.8932]], "relaxed_in": "r²SCAN+rVV10", "starting_structure": "a measured one from the Crystallography Open Database"}, "values": {"refractive_index_at_long_wavelengths": 1.9, "electronic_permittivity": 3.61, "refractive_index_at_589_nm": 2.0, "refractive_index_at_589_nm_by_polarisation": {"at 35° from c": 1.54, "at 45° from a": 2.05, "at 43° from b": 2.32}, "birefringence_at_long_wavelengths": 0.631, "birefringence_at_589_nm": 0.78, "abbe_number": 10, "onset_of_direct_absorption_at_1_per_μm_eV": 3.48, "onset_above_band_gap_eV": 0.01, "onset_of_direct_absorption_at_10_per_μm_eV": 3.5, "direct_absorption_at_589_nm_per_μm": 0, "efficiency_of_an_ideal_solar_cell_0.5_μm_thick_by_direct_absorption_percent": 1.4}, "ground_state": {"method": "r²SCAN+rVV10", "program": "dft", "energy_above_hull_meV_per_atom": 240, "magnetic_order": "none"}, "notes_on_the_results": {"notes": ["Every transition is moved up by 0.77 eV, which makes the least direct gap 3.48 eV, as in HSE06. That is also its band gap, to within 0.02 eV.", "The transition across r²SCAN+rVV10's least direct gap, at the zone-boundary point k = (0.5, 0, 0), is weak: its Kane energy 2|p|²/m is 0.49 eV, as a mean over polarisations. That is summed over the 2 transitions within about 0.03 eV of the lowest. The first transition at that point whose mean Kane energy is 1 eV or more lies 0.15 eV higher. But absorption is strong just above that gap, so the transition across the least direct gap doesn't describe the edge.", "Some polarisation reaches 1 per μm at 3.48 eV, and at 3.62 eV all of them do, a spread of 0.15 eV. The first polarisation lies perpendicular to the ac plane and the last at 29° from c, 90° apart.", "Up to 10 eV, the mean ε₂, smoothed by 0.1 eV, has 5 peaks, of which the lowest in energy and the most prominent are 5.6 at 3.7 eV, 3.3 at 4.9 eV, 3.5 at 5.5 eV and 3.9 at 5.9 eV."]}, "run_times": {"this_property": ["HSE06 single point with band energies (74 atoms, 18 k-points, bands at 7 k-points): 67 s on 32 vCPUs (Intel Xeon).", "r²SCAN+rVV10 single point with independent-particle optics (74 atoms, 30 k-points, 284 bands, k·p interpolation between the k-points): 1.8 min on 16 vCPUs (Intel Xeon).", "r²SCAN+rVV10 single point with independent-particle optics (74 atoms, 30 k-points, 1 k-point for the optics, 101 empty bands): 73 s on 16 vCPUs (Intel Xeon).", "Together these used 84 vCPU-minutes."]}}